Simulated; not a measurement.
{"formula": "C16H28N10O10Zn", "space_group": "P-1", "property": "orbital make-up of the electronic states", "method": {"name": "r²SCAN+rVV10, with Löwdin's projections of the states", "program": "our DFT code", "known_error": "In our tests on 61 crystals, our DFT code and VASP agreed within 0.05 eV on a centre and 1 point on a share nine times in ten, but another choice of orbitals often changes a share by 10 to 60% of itself, and typically moves a centre by 0.1 eV, or by 0.3 for an early metal's d and 0.7 for a metal's p."}, "notes": ["Our DFT code projects the states on free atoms' orbitals, made orthogonal by Löwdin's method, and our own script averages over energy, so counts and shares are approximate.", "A shell's centre is the mean energy of the middle 80% of its filled states, over all its element's atoms, and its marks are the means around their 10% and 90% points. Its count includes its share of the bonds, so a formally empty shell has one too.", "In our tests against measurement (in arXiv:1505.05245 and arXiv:2007.11150), r²SCAN put the d states of Zn and Cd 1.6 to 3.2 eV too high.", "Energies are from the valence-band top, and states are counted down to −12 eV, or −17 for Zn 3d. A shell may have gaps between its marks, so its centre is a mean and needn't be a level. Weight in a distant band can pull a mark far out, and the centre too.", "The shares of the highest filled and the lowest empty state are means over any states that are degenerate with them. Those within 0.3 eV can differ, since a flatter band nearby can outweigh that state.", "The rest of the states lies in shells that aren't named, such as most elements' outer s, or in no orbital, as between the atoms. Most metals' empty p shells aren't projected on, so their neighbours' counts and shares take in part of that weight.", "The remaining notes are on the crystal's structure and ground state.", "In a crystal of molecules, the gap in r²SCAN+rVV10 was typically 35 to 45% narrower than by G₀W₀ in our tests."], "caution": "Some of these results are doubtful; see the notes after them.", "structure": {"cell": {"a": 7.499, "b": 8.998, "c": 9.03, "alpha": 95.75, "beta": 107.03, "gamma": 96.01}, "sites": [["Zn", "1a", 0, 0, 0], ["C", "2i", 0.0737, 0.8569, 0.3089], ["C", "2i", 0.14, 0.7894, 0.5808], ["C", "2i", 0.2479, 0.0731, 0.3519], ["C", "2i", 0.255, 0.6633, 0.5968], ["C", "2i", 0.275, 0.0224, 0.4935], ["C", "2i", 0.4002, 0.6367, 0.7212], ["C", "2i", 0.4367, 0.3145, 0.8612], ["C", "2i", 0.4519, 0.6008, 0.2297], ["O", "2i", 0.0132, 0.5428, 0.8214], ["O", "2i", 0.1161, 0.2286, 0.0614], ["O", "2i", 0.248, 0.9584, 0.944], ["O", "2i", 0.3102, 0.3759, 0.898], ["O", "2i", 0.4808, 0.1879, 0.8933], ["N", "2i", 0.1219, 0.9688, 0.2373], ["N", "2i", 0.1634, 0.885, 0.4642], ["N", "2i", 0.211, 0.5398, 0.4867], ["N", "2i", 0.3191, 0.4389, 0.5363], ["N", "2i", 0.435, 0.4976, 0.6781], ["H", "2i", 0.0246, 0.2437, 0.7458], ["H", "2i", -0.0088, 0.7425, 0.5472], ["H", "2i", 0.05, 0.3065, 0.0995], ["H", "2i", 0.0544, 0.489, 0.2904], ["H", "2i", 0.1322, 0.5029, 0.844], ["H", "2i", 0.1863, 0.2779, 0.999], ["H", "2i", 0.1737, 0.8606, 0.6931], ["H", "2i", 0.3057, 0.178, 0.3254], ["H", "2i", 0.3285, 0.0481, 0.9339], ["H", "2i", 0.3305, 0.9017, 0.0154], ["H", "2i", 0.3612, 0.0689, 0.6105], ["H", "2i", 0.3244, 0.5348, 0.1479], ["H", "2i", 0.4109, 0.6801, 0.3086], ["H", "2i", 0.4753, 0.7021, 0.8331]], "relaxed_in": "r²SCAN+rVV10", "starting_structure": "a measured one from the Crystallography Open Database"}, "values": {"filled_shells": {"Zn 3d": {"electrons_per_atom": 10.0, "centre_eV": -3.92, "lower_mark_eV": -5.3, "upper_mark_eV": -1.7}, "C 2p": {"electrons_per_atom": 2.6, "centre_eV": -5.4, "lower_mark_eV": -9.6, "upper_mark_eV": -0.9}, "O 2p": {"electrons_per_atom": 4.9, "centre_eV": -3.83, "lower_mark_eV": -7.8, "upper_mark_eV": -1.2}, "N 2p": {"electrons_per_atom": 3.2, "centre_eV": -4.68, "lower_mark_eV": -10.0, "upper_mark_eV": -1.3}, "H 1s": {"electrons_per_atom": 0.5, "centre_eV": -6.51, "lower_mark_eV": -9.2, "upper_mark_eV": -3.9}}, "shares_within_0.3_eV_of_the_valence_band_top_percent": {"C 2p": 94, "N 2p": 5, "O 2p": 1, "the rest": 1}, "shares_within_0.3_eV_of_the_conduction_band_bottom_percent": {"N 2p": 73, "C 2p": 17, "H 1s": 2, "O 2p": 1, "the rest": 7}, "shares_of_the_highest_filled_state_percent": {"C 2p": 93, "N 2p": 5, "the rest": 1}, "shares_of_the_lowest_empty_state_percent": {"N 2p": 70, "C 2p": 21, "H 1s": 2, "O 2p": 1, "the rest": 7}}, "ground_state": {"method": "r²SCAN+rVV10", "program": "our DFT code", "energy_above_hull_meV_per_atom": 191, "magnetic_order": "none"}, "notes_on_the_results": {"notes": ["What a shell has below the lowest energy that is counted, as in the 2s bands of N, O and F, is left out, so its count can be short. That limit may run through a band here, so the marks and centres of N 2p may depend on it.", "The remaining notes are on the crystal's structure and ground state.", "Its volume ends 6% smaller than in the measured structure from which it began. The calculation leaves out thermal and zero-point expansion."]}, "run_times": {"this_property": ["Our DFT code, r²SCAN+rVV10 single point with density of states (65 atoms, 36 k-points, 392-point k-mesh for the density of states): 2.6 min on 16 vCPUs (AMD EPYC)."]}}